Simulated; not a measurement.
{"formula": "KTl3Mn2Cl9", "space_group": "P-3m1", "property": "band gap", "method": {"name": "HSE06, without phonons or spin–orbit coupling", "program": "dft", "known_error": "In our tests HSE06 and r²SCAN disagreed on which magnets are half-metals, as on Co₂MnSi and Co₂FeSi, and we have no test of one spin's gap against measurement."}, "notes": ["HSE06 exaggerates a metal's splitting of the spins, and can make a half-metal of one that really has no such gap, or no moments.", "The calculation keeps the crystal's symmetry, so it could miss a gap that needs orbitals or charges to order, or atoms to pair.", "The remaining notes are on the crystal's structure and ground state.", "r²SCAN+U+rVV10 can choose the wrong magnetic order, or give one to a crystal that really has none."], "caution": "The crystal's structure or ground state is in some doubt; see the notes after the results.", "structure": {"cell": {"a": 6.98, "c": 10.045}, "sites": [["K", "1a", 0, 0, 0], ["Tl", "1b", 0, 0, 0.5], ["Tl", "2d", "1/3", "2/3", 0.2424], ["Mn", "2d", "1/3", "2/3", 0.655], ["Cl", "3f", 0.5, 0, 0.5], ["Cl", "6i", 0.1668, 0.8332, 0.7779]], "relaxed_in": "r²SCAN+U+rVV10 (U = 1.7 eV on Mn)", "starting_structure": "a calculated one from the Alexandria database"}, "values": {"band_gap_eV": 0.0, "gap_of_one_spin_eV": 4.95, "sizes_of_the_largest_moments_within_atomic_spheres_μB": {"Mn": 4.15}}, "ground_state": {"method": "r²SCAN+U+rVV10", "program": "dft", "energy_above_hull_meV_per_atom": 79, "band_gap_eV": 0.0, "band_gap_with_spin_orbit_eV": 0.0, "magnetic_order": "ferromagnetic", "kind_of_order_is_decided_in_this_method": false}, "notes_on_the_results": {"notes": ["It is a half-metal in HSE06: the minority spin has a gap of 4.95 eV, with the Fermi level about 1.3 eV above the gap's lower edge.", "In r²SCAN+U+rVV10 it is a half-metal too.", "The remaining notes are on the crystal's structure and ground state.", "The magnetic order is undecided, since the lowest states are too close to rank with confidence.", "The ground state's Fermi level lies about 0.2 eV below a gap of about 2.9 eV, with 1 hole between them for every 15 atoms.", "The crystal comes out as a metal with its U, which suits insulators: a U favours moments, and an order of charges or orbitals that would open a gap can be missed."]}, "run_times": {"this_property": ["HSE06 single point with band energies (15 atoms, 36 k-points, bands at 3 k-points, spin-polarised): 2.1 min on 16 vCPUs (Intel Xeon).", "HSE06 single point with band energies (15 atoms, 36 k-points, bands at 3 k-points, spin-polarised): 64 s on 32 vCPUs (Intel Xeon).", "PBEsol+U single point, 2 runs (15 atoms, 9 k-points, spin-polarised): 11 to 16 s each on 4 vCPUs (Intel Xeon).", "PBEsol+U search for the lowest filling of the orbitals (15 atoms, 9 k-points, spin-polarised, light settings): 11 s on 4 vCPUs (Intel Xeon).", "Together these used 71 vCPU-minutes."]}}